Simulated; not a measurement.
{"formula": "C6H20CuN10", "space_group": "P-1", "property": "magnetic ground state among collinear orders", "method": {"name": "r²SCAN+rVV10", "program": "dft", "known_error": "On insulators without a U in our tests, it told rightly whether a magnet has a net moment or is an antiferromagnet in 124 of 135, missed measured ordered moments by 0.4 μB on average, and gave an order to 9 of 22 that really have none. Its competing phases and elements may have used any of our builds. Put on one zero, their energies agreed within 0.13 meV per atom in nine of ten, but about one magnetic run in fifty ended in another state."}, "notes": ["The moments are spins alone, and a site's is that within a sphere whose radius is about 0.4 of its atom's shortest bond.", "A label such as N1 counts that element's sites, in the structure's order.", "r²SCAN makes azides too stable beside N₂. So an azide can seem stable though the real one would release energy by giving off N₂.", "Without a U, the gap in r²SCAN+rVV10 of a compound with moments on an open d shell can be several times too narrow."], "caution": "Some of these results are doubtful; see the notes after them.", "values": {"magnetic_order": "ferromagnetic", "kind_of_order_is_decided_in_this_method": false, "net_moment_μB_per_formula_unit": 1.0, "magnetisation_T": 0.039, "site_moments_μB": {"Cu": 0.62, "N1": 0.03, "N3": 0.03}, "list_of_orders": [{"order": "spins opposed in none of the Cu–Cu pairs at 6.49 Å, none at 6.55 Å and all at 8.16 Å", "energy_meV_per_magnetic_atom": -0.1}, {"order": "spins opposed in all of the Cu–Cu pairs at 6.49 Å, none at 6.55 Å and none at 8.16 Å", "energy_meV_per_magnetic_atom": -0.1}, {"order": "spins opposed in none of the Cu–Cu pairs at 6.49 Å, all at 6.55 Å and none at 8.16 Å", "energy_meV_per_magnetic_atom": -0.1}, {"order": "parallel spins", "energy_meV_per_magnetic_atom": 0}]}, "structure": {"cell": {"a": 6.493, "b": 6.62, "c": 8.162, "alpha": 92.05, "beta": 98.93, "gamma": 120.07}, "sites": [["Cu", "1a", 0, 0, 0], ["C", "2i", 0.0399, 0.7421, 0.702], ["C", "2i", 0.2021, 0.3048, 0.3961], ["C", "2i", 0.2675, 0.1214, 0.3538], ["N", "2i", 0.0457, 0.752, 0.884], ["N", "2i", 0.2697, 0.3399, 0.8401], ["N", "2i", 0.3045, 0.1148, 0.1799], ["N", "2i", 0.4175, 0.7445, 0.1512], ["N", "2i", 0.426, 0.298, 0.8447], ["H", "2i", 0.0713, 0.6018, 0.6611], ["H", "2i", 0.0966, 0.4044, 0.096], ["H", "2i", 0.1227, 0.9453, 0.3663], ["H", "2i", 0.1985, 0.7575, 0.9457], ["H", "2i", 0.1892, 0.9086, 0.6787], ["H", "2i", 0.1988, 0.3161, 0.5296], ["H", "2i", 0.3452, 0.4779, 0.3761], ["H", "2i", 0.3695, 0.0039, 0.1655], ["H", "2i", 0.4329, 0.1591, 0.4412], ["H", "2i", 0.4376, 0.2782, 0.1628]], "relaxed_in": "r²SCAN+rVV10", "starting_structure": "a measured one from the Crystallography Open Database"}, "ground_state": {"method": "r²SCAN+rVV10", "program": "dft", "energy_above_hull_meV_per_atom": 189}, "notes_on_the_results": {"notes": ["By their coarse meshes of k-points, the list's energies can be several meV off.", "The lowest orders that were compared lie within 1 meV per magnetic atom of each other, so in this method the crystal would order only below about 10 K, if at all, unless other pairs of spins couple more strongly.", "Its volume ends 7% smaller than in the measured structure from which it began. The calculation leaves out thermal and zero-point expansion.", "The magnetic order is undecided, since the lowest states are too close to rank with confidence. One of them has opposed spins and no net moment, and the values are for another.", "No state is clearly lower than this one, of those found from nine collinear starts. The list's distances and energies, per Cu, are from rougher runs with fewer k-points, on the structure relaxed from parallel spins. With the full k-points, and relaxed only where that promised a gain, the best other state lies 0.1 meV per Cu lower. That is so slight that parallel spins are shown by convention. In the rougher runs, an opposed order at −0.1 meV per Cu has a gap in r²SCAN+rVV10 that is 0.07 eV wider than parallel spins'. The list leaves out further states, from 0.0 up."]}}